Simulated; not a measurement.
{"formula": "TiRhPdSn", "space_group": "I-4m2", "property": "orbital make-up of the electronic states", "method": {"name": "r²SCAN, with Löwdin's projections of the states", "program": "our DFT code", "known_error": "In our tests on 61 crystals, our DFT code and VASP agreed within 0.05 eV on a centre and 1 point on a share nine times in ten, but another choice of orbitals often changes a share by 10 to 60% of itself, and typically moves a centre by 0.1 eV, or by 0.3 for an early metal's d and 0.7 for a metal's p."}, "notes": ["Our DFT code projects the states on free atoms' orbitals, made orthogonal by Löwdin's method, and our own script averages over energy, so counts and shares are approximate.", "A shell's centre is the mean energy of the middle 80% of its filled states, over all its element's atoms, and its marks are the means around their 10% and 90% points. Its count includes its share of the bonds, so a formally empty shell has one too.", "Energies are from the Fermi level, and states are counted down to −12 eV, or −17 for Ti 3d, Sn 5s and Sn 5p. A shell may have gaps between its marks, so its centre is a mean and needn't be a level. Weight in a distant band can pull a mark far out, and the centre too.", "Densities of states are of both spins, and are converged to about 5%, except beside narrow peaks and in dips. Those at the Fermi level are averaged over about 0.1 eV, so beside a steep edge they take in its tail.", "The rest of the states lies in shells that aren't named, such as most elements' outer s, or in no orbital, as between the atoms. Most metals' empty p shells aren't projected on, so their neighbours' counts and shares take in part of that weight.", "These states are calculated without spin–orbit coupling, which would split Sn 5p.", "The remaining notes are on the crystal's structure and ground state.", "r²SCAN can give a metal moments that are too large, or that the real one lacks, and can choose the wrong order."], "structure": {"cell": {"a": 4.141, "c": 7.454}, "sites": [["Ti", "2a", 0, 0, 0], ["Rh", "2c", 0, 0.5, 0.25], ["Pd", "2d", 0, 0.5, 0.75], ["Sn", "2b", 0, 0, 0.5]], "relaxed_in": "r²SCAN", "starting_structure": "a calculated one from the Alexandria database"}, "values": {"filled_shells": {"Ti 3d": {"electrons_per_atom": 2.8, "centre_eV": -2.33, "lower_mark_eV": -5.3, "upper_mark_eV": -0.3}, "Rh 4d": {"electrons_per_atom": 8.4, "centre_eV": -2.93, "lower_mark_eV": -5.0, "upper_mark_eV": -1.5}, "Pd 4d": {"electrons_per_atom": 9.3, "centre_eV": -3.99, "lower_mark_eV": -5.4, "upper_mark_eV": -2.2}, "Sn 5s": {"electrons_per_atom": 1.3, "centre_eV": -8.77, "lower_mark_eV": -10.0, "upper_mark_eV": -3.4}, "Sn 5p": {"electrons_per_atom": 3.0, "centre_eV": -4.04, "lower_mark_eV": -6.1, "upper_mark_eV": -0.9}}, "states_at_the_fermi_level_per_eV_per_atom": 0.28, "mean_states_per_eV_per_atom_in_ranges_from_the_fermi_level": {"−1.5 to 0 eV": 0.46, "−0.3 to 0 eV": 0.47, "0 to 0.3 eV": 0.62, "0 to 1.5 eV": 0.97}, "shares_at_the_fermi_level_percent": {"Ti 3d": 34, "Rh 4d": 27, "Pd 4d": 18, "Sn 5p": 15, "the rest": 6}, "states_at_the_fermi_level_per_eV_per_atom_of_its_element": {"Ti 3d": 0.38, "Rh 4d": 0.31, "Pd 4d": 0.2, "Sn 5s": 0.002, "Sn 5p": 0.17}}, "ground_state": {"method": "r²SCAN", "program": "our DFT code", "energy_above_hull_meV_per_atom": 46, "magnetic_order": "ferromagnetic"}, "notes_on_the_results": {"notes": ["Within 1.5 eV of the Fermi level the density of states, per eV and atom and averaged over about 0.1 eV, is highest (1.44) at +0.95 eV. Within 1.5 eV of the Fermi level it is lowest (0.28) at +0.05 eV."]}, "run_times": {"this_property": ["Our DFT code, r²SCAN single point with density of states (4 atoms, 10×10×10 k-mesh, 18×18×18 k-mesh for the density of states, spin-polarised): 37 s on 16 vCPUs (AMD EPYC)."]}}